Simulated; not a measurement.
{"formula": "BeIn2Br4", "space_group": "P2_1/m", "property": "relaxed structure and formation energy", "method": {"name": "r²SCAN+rVV10", "program": "dft"}, "notes": ["A learned potential took the relaxation's first steps, and DFT finished it. No distortion of lower symmetry was looked for, except any that an order of spins or orbitals brings, so the crystal may be unstable against one.", "The hull is built from a list of measured and predicted phases of these elements, in the same method. Most of those were relaxed by a learned potential and then loosely by DFT, which in a few left the potential's cell as it was.", "A label such as In1 counts that element's sites, in the structure's order.", "The formation energy is relative to hcp Be, fcc In and solid Br₂.", "The gap of a halide in r²SCAN+rVV10 is typically 25 to 35% too narrow, by our tests."], "caution": "Some of these results are doubtful; see the notes after them.", "structure": {"cell": {"a": 6.686, "b": 7.037, "c": 9.366, "beta": 110.11}, "sites": [["Be", "2e", 0.1835, 0.25, 0.2757], ["In", "2e", 0.6989, 0.25, 0.9115], ["In", "2e", 0.7932, 0.25, 0.4662], ["Br", "2e", 0.3447, 0.25, 0.5245], ["Br", "2e", 0.4126, 0.25, 0.1571], ["Br", "4f", 0.0251, 0.5024, 0.7921]], "relaxed_in": "r²SCAN+rVV10", "before_relaxation": {"source": "a guess, made by putting other elements into another crystal's structure, and relaxing or resizing it with learned potentials", "space_group": "P2_1", "cell": {"a": 6.91, "b": 7.179, "c": 9.513, "beta": 109.73}, "sites": [["Be", "2a", 0.1935, 0, 0.2783], ["In", "2a", 0.2114, 0.4618, 0.5377], ["In", "2a", 0.2821, 0.4753, 0.0721], ["Br", "2a", 0.0014, 0.251, 0.7809], ["Br", "2a", 0.0157, 0.7381, 0.7956], ["Br", "2a", 0.3487, 0.0172, 0.5212], ["Br", "2a", 0.4165, 0.9972, 0.1611]]}}, "values": {"formation_energy_eV_per_atom": -0.92, "energy_above_hull_meV_per_atom": 0, "cohesive_energy_eV_per_atom": 3.08, "band_gap_eV": 2.78, "gap_is_direct": false, "least_direct_gap_eV": 2.84, "density_g_per_cm3": 4.48, "volume_Å3_per_atom": 29.56, "magnetic_order": "none", "dimensions_of_bonding": 3, "is_polar": false, "nearest_neighbours_Å": {"Be–Br": 2.18, "In–Br": 3.13}, "neighbours": {"Be": "4 Br (3 at 2.18 and 1 at 2.21 Å) [BeBr₄ tetrahedron]", "In1": "8 Br at 3.26 to 3.61 Å", "In2": "9 Br at 3.13 to 3.65 Å and 1 Be at 3.63 Å", "Br1": "1 Be at 2.21 Å and 5 In at 3.23 to 3.65 Å", "Br2": "1 Be at 2.18 Å and 4 In (1 at 3.13, 1 at 3.46 and 2 at 3.61 Å)", "Br3": "1 Be at 2.18 Å and 4 In at 3.26 to 3.52 Å"}, "lowest_mixture_of_other_formulas": [{"formula": "InBr", "space_group": "Cmcm", "share_of_atoms": 0.571, "formation_energy_eV_per_atom": -0.741, "structure_is_from": "the Materials Project"}, {"formula": "BeBr2", "space_group": "Ibam", "share_of_atoms": 0.429, "formation_energy_eV_per_atom": -1.137, "structure_is_from": "the Materials Project"}], "energy_above_that_mixture_meV_per_atom": -9}, "notes_on_the_results": {"notes": ["The crystal's relaxation began in space group P2_1 with 14 atoms in the primitive cell, and ended within 0.03 Å of the higher symmetry of space group P2_1/m.", "Through its 4 Br, Be shares a face with 1 In, edges with 6 In, and corners with 2 In. Through its 8 Br, In1 shares faces with 2 In, edges with 3 Be and 6 In, and corners with 2 Be and 7 In. Through its 9 Br, In2 shares faces with 1 Be and 4 In, edges with 3 Be and 4 In, and corners with 9 In.", "Another structure of this formula, one built by analogy with a form of K₂ZnBr₄, in space group P2_1, is level with the crystal, and has nearly the same volume.", "No moments survive from a start with parallel spins.", "The band gap is indirect, from the zone-boundary point k = (0.5, 0, 0) to a point near k = (0.5, 0.37, 0). The least direct gap lies at a point near k = (0.5, 0.31, 0). Here k is in the reciprocal axes of the conventional cell."], "on_the_method": {"known_error": "On compounds with a large volume per atom in our tests, it missed measured formation enthalpies by 0.06 eV per atom and volumes by 1.7% on average. Its competing phases and elements may have used any of our builds. Put on one zero, their energies agreed within 0.13 meV per atom in nine of ten, but about one magnetic run in fifty ended in another state."}}, "run_times": {"relaxation_and_ground_state": ["The learned potential PET-MAD, first guess at the structure, which DFT may not use (14 atoms): 13 s on 4 vCPUs (AMD EPYC).", "r²SCAN+rVV10 single point (14 atoms, 24 k-points, spin-polarised): 35 s on 4 vCPUs (Intel Xeon).", "r²SCAN+rVV10 relaxation, 3 runs (14 atoms): from 8 s (96 k-points, 2 steps) to 12 s (24 k-points, 9 steps) on 16 vCPUs (AMD EPYC), summing to 30 s.", "r²SCAN+rVV10 single point with band energies, 2 runs (14 atoms, 24 k-points): 7 s (bands at 41 k-points) and 24 s (bands at 86 k-points) on 16 vCPUs.", "Together these used 19 vCPU-minutes."]}}